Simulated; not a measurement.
{"formula": "CsAu", "space_group": "Pm-3m", "property": "relaxed structure and ground state", "method": {"name": "RPBE", "program": "dft", "in_general": "The crystal is relaxed with density functional theory in a plane-wave PAW code, using RPBE, a GGA functional, with spin. DFT starts from a learned potential's guess (PET-MAD or PET-OMat) where that lies near the starting structure, and from the starting structure too where the guess goes far. A few collinear magnetic orders are tried wherever a moment survives, and the relaxation keeps the starting symmetry unless such an order lowers it. All this is at 0 K, for perfectly ordered crystals, without zero-point energy, spin–orbit coupling, a Hubbard U or long-range dispersion forces."}, "values": {"volume_Å3_per_atom": 49.23, "density_g_per_cm3": 5.56, "formation_energy_eV_per_atom": -0.406, "band_gap_eV": 1.44, "least_direct_gap_eV": 2.23, "magnetic_order": "none"}, "structure": {"cell": {"a": 4.618}, "sites": [["Cs", "1a", 0, 0, 0], ["Au", "1b", 0.5, 0.5, 0.5]], "relaxed_in": "RPBE", "starting_structure": "a measured one from the Crystallography Open Database", "before_relaxation": {"space_group": "Pm-3m", "cell": {"a": 4.258}, "sites": [["Cs", "1a", 0, 0, 0], ["Au", "1b", 0.5, 0.5, 0.5]]}}, "measured": ["Measured at 293 K: a = 4.258 Å (Zachwieja, Zeitschrift für anorganische und allgemeine Chemie 619, 1095, 1993; COD 1517937). The relaxed volume is 27.6% larger."], "notes_on_the_results": {"notes": ["Relaxed CsAu: space group Pm-3m, 2 atoms in the primitive cell, 49.23 Å³ per atom, 5.56 g/cm³", "Neighbours: Cs has 8 Au at 4.00 Å and 6 Cs at 4.62 Å. Au has 8 Cs at 4.00 Å [cube].", "Formation energy: −0.406 eV per atom, from bcc Cs (space group Im-3m) and fcc Au (space group Fm-3m).", "Magnetism: no moments survive from a start with parallel spins.", "Band gap (RPBE): 1.44 eV, indirect, from R to X. The least direct gap is 2.23 eV, at R."]}, "run_times": {"this_calculation": ["RPBE single point (2 atoms, 108 k-points, spin-polarised): 5 s on 4 vCPUs (Intel Xeon).", "RPBE relaxation, 3 runs (2 atoms): from 2 s (5×5×5 k-mesh, 2 steps) to 5 s (108 k-points, 9 steps) on 4 vCPUs (AMD EPYC), summing to 11 s.", "RPBE single point with band energies, 2 runs (2 atoms, 5×5×5 k-mesh): 1 s (bands at 53 k-points) and 1 s (bands at 27 k-points) on 4 vCPUs (AMD EPYC).", "Together these used 72 vCPU-seconds."]}}